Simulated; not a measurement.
{"formula": "Ag2Zn2Cl7", "space_group": "C2/m", "property": "relaxed structure and formation energy", "method": {"name": "r²SCAN+rVV10", "program": "dft", "known_error": "On compounds with a large volume per atom in our tests, it missed measured formation enthalpies by 0.06 eV per atom and volumes by 1.7% on average. Its competing phases and elements may have used any of our builds. Put on one zero, their energies agreed within 0.13 meV per atom in nine of ten, but about one magnetic run in fifty ended in another state."}, "notes": ["A learned potential took the relaxation's first steps, and DFT finished it. No distortion of lower symmetry was looked for, except any that an order of spins or orbitals brings, so the crystal may be unstable against one.", "The hull is built from a list of measured and predicted phases of these elements, in the same method. Most of those were relaxed by a learned potential and then loosely by DFT, which in a few left the potential's cell as it was.", "In our tests the cohesive energies of 22 transition metals missed by 0.4 eV per atom on average, and a compound carries its elements' errors in proportion.", "A label such as Cl1 counts that element's sites, in the structure's order.", "The formation energy is relative to fcc Ag, hcp Zn and Cl₂ molecules.", "Our list of phases has no other structure of this formula, so none was compared.", "Its gap is called direct or indirect in the zone of the magnetic cell, which is twice as large as the crystal's primitive cell and folds its bands.", "r²SCAN+rVV10 can choose the wrong magnetic order, or give one to a crystal that really has none."], "caution": "Some of these results are doubtful; see the notes after them.", "structure": {"cell": {"a": 8.876, "b": 10.526, "c": 6.416, "beta": 108.5}, "sites": [["Ag", "4g", 0, 0.3057, 0], ["Zn", "4i", 0.223, 0, 0.4027], ["Cl", "2c", 0, 0, 0.5], ["Cl", "4i", 0.4151, 0, 0.7392], ["Cl", "8j", 0.2376, 0.1794, 0.224]], "relaxed_in": "r²SCAN+rVV10", "before_relaxation": {"source": "a calculated one from the Alexandria database", "space_group": "C2/m", "cell": {"a": 9.618, "b": 10.781, "c": 6.594, "beta": 112.58}, "sites": [["Ag", "4g", 0, 0.3099, 0], ["Zn", "4i", 0.2022, 0, 0.3984], ["Cl", "2c", 0, 0, 0.5], ["Cl", "4i", 0.4079, 0, 0.7353], ["Cl", "8j", 0.2197, 0.1733, 0.2159]]}}, "values": {"formation_energy_eV_per_atom": -0.973, "energy_above_hull_meV_per_atom": 94, "cohesive_energy_eV_per_atom": 2.69, "band_gap_eV": 0.13, "gap_is_direct": false, "least_direct_gap_eV": 0.25, "density_g_per_cm3": 3.47, "volume_Å3_per_atom": 25.84, "magnetic_order": "antiferromagnetic", "kind_of_order_is_decided_in_this_method": true, "net_moment_μB_per_formula_unit": 0.0, "dimensions_of_bonding": 3, "is_polar": false, "nearest_neighbours_Å": {"Zn–Cl": 2.23, "Ag–Cl": 2.52}, "neighbours": {"Ag": "6 Cl (2 at 2.52, 2 at 2.60 and 2 at 3.11 Å)", "Zn": "4 Cl (2 at 2.23, 1 at 2.26 and 1 at 2.29 Å) [ZnCl₄ tetrahedron, angles 101 to 115°]", "Cl1": "2 Zn at 2.26 Å (180° apart)", "Cl2": "1 Zn at 2.29 Å and 2 Ag at 2.60 Å", "Cl3": "1 Zn at 2.23 Å and 2 Ag at 2.52 and 3.11 Å"}, "lowest_mixture_of_other_formulas": [{"formula": "ZnCl2", "space_group": "P4_2/nmc", "share_of_atoms": 0.545, "formation_energy_eV_per_atom": -1.424, "structure_is_from": "the Materials Project"}, {"formula": "Ag3Cl5", "space_group": "C2/m", "share_of_atoms": 0.242, "formation_energy_eV_per_atom": -0.621, "structure_is_by_analogy": true}, {"formula": "Ag3Cl4", "space_group": "P-1", "share_of_atoms": 0.212, "formation_energy_eV_per_atom": -0.66, "structure_is_by_analogy": true}], "energy_above_that_mixture_meV_per_atom": 94}, "notes_on_the_results": {"notes": ["Through its 6 Cl, Ag shares edges with 3 Ag, and corners with 6 Zn. Through its 4 Cl, Zn shares corners with 6 Ag and 1 Zn (Zn–Cl–Zn 180°).", "In r²SCAN+rVV10, a gap as narrow as this crystal's is often half the real one, or less."]}, "run_times": {"relaxation_and_ground_state": ["The learned potential PET-MAD, first guess at the structure, which DFT may not use (11 atoms): 10 s on 4 vCPUs (Intel Xeon).", "r²SCAN+rVV10 single point, 2 runs (11 atoms): 13 s (80 k-points, light settings) and 25 s (36 k-points, spin-polarised) on 4 vCPUs (Intel Xeon).", "r²SCAN+rVV10 single point, 24 runs (spin-polarised): from 6 s (11 atoms, 72 k-points, light settings) to 52 s (22 atoms, 162 k-points) on 16 vCPUs (Intel Xeon), summing to 7.9 min.", "r²SCAN+rVV10 relaxation (11 atoms, 144 k-points, spin-polarised, 6 steps): 32 s on 16 vCPUs (Intel Xeon).", "r²SCAN+rVV10 single point with band energies, 2 runs (22 atoms, 162 k-points, spin-polarised): 61 s (bands at 56 k-points) and 1.9 min (bands at 110 k-points) on 16 vCPUs (Intel Xeon).", "Together these used 3.1 vCPU-hours."]}}